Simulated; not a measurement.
{"material": "amorphous Si₆₆Mg₂₀Ge₁₄ oxide", "nominal_atomic_percent": {"Ge": 5.0, "Mg": 7.14, "O": 64.29, "Si": 23.57}, "how_its_cells_were_made": "The learned potential PET-MAD-S 1.6 cooled 6 melts of about 99 atoms (starting temperature 3700 to 4300 K) at 82 to 95 K/ps, with its pressure corrected to DFT's, to 45% of their starting temperature, and then to 300 K in a few ps. VASP, in r²SCAN+rVV10 without spin, then relaxed each glass's atoms and volume at 0 K. Springs kept the hot anions from pairing. So fast a quench leaves more disorder than a real glass has, and the composition may really crystallise or unmix.", "cell": "Number 4 of 6. One cell's values scatter about the glass's.", "atoms_in_the_cell": {"Ge": 5, "Mg": 7, "O": 63, "Si": 23}, "structure": {"method": "A learned potential's quench, last relaxed in r²SCAN+rVV10 by our DFT code.", "cubic_cell_side_angstrom": 11.225, "positions_angstrom": {"Ge": [[6.7, 1.2, 5.65], [2.8, 9.81, 10.06], [3.83, 6.53, 2.13], [9.16, 2.89, 4.25], [8.79, 4.89, 6.89]], "Mg": [[0.92, 2.81, 5.37], [7.92, 9.31, 10.16], [5.57, 8.78, 0.36], [3.07, 5.23, 4.4], [9.72, 3.93, 10.13], [0.01, 3.39, 7.9], [7.44, 6.2, 10.75]], "O": [[4.14, 6.93, 0.4], [6.85, 7.34, 0.98], [0.15, 10.97, 8.75], [6.95, 2.62, 0.52], [3.01, 0.93, 1.03], [10.77, 2.44, 4.14], [2.07, 2.61, 10.61], [1.24, 8.93, 4.24], [2.97, 8.88, 6.22], [7.88, 5.53, 2.63], [7.13, 10.96, 6.5], [8.81, 4.33, 5.19], [2.9, 5.17, 2.49], [8.86, 9.35, 5.18], [0.42, 1.72, 6.94], [4.05, 6.74, 5.04], [8.84, 3.24, 2.32], [9.5, 2.32, 11.09], [3.24, 8.1, 2.62], [8.84, 5.03, 0.26], [2.19, 3.51, 8.18], [4.15, 10.7, 2.84], [0.34, 4.31, 9.68], [0.63, 7.6, 6.38], [7.04, 5.0, 7.17], [9.69, 9.89, 10.52], [10.52, 5.26, 2.41], [8.4, 7.3, 9.55], [8.42, 9.07, 7.74], [3.49, 8.64, 9.0], [9.97, 7.37, 3.89], [6.73, 10.52, 3.18], [5.25, 8.04, 7.11], [0.74, 7.45, 2.19], [9.34, 3.83, 8.16], [4.56, 4.26, 7.49], [2.96, 5.07, 10.17], [1.71, 10.05, 1.97], [5.4, 6.24, 2.82], [5.5, 4.73, 11.07], [2.37, 5.75, 6.82], [4.63, 2.21, 10.58], [1.18, 9.35, 10.43], [7.37, 7.81, 3.62], [7.07, 10.02, 0.62], [9.65, 0.04, 6.79], [9.33, 6.56, 7.12], [9.0, 9.51, 2.53], [5.07, 6.52, 9.26], [0.82, 10.33, 6.34], [3.05, 0.28, 9.67], [6.3, 2.45, 6.74], [0.97, 5.96, 4.42], [7.93, 1.7, 4.51], [2.74, 3.6, 5.54], [8.41, 0.75, 1.79], [10.71, 8.32, 8.68], [3.78, 9.76, 0.37], [6.49, 3.37, 9.17], [5.12, 9.21, 4.79], [6.02, 8.88, 9.66], [5.26, 0.71, 4.81], [0.07, 4.69, 6.44]], "Si": [[11.21, 0.19, 7.21], [8.82, 8.52, 3.81], [9.25, 7.72, 8.26], [4.35, 8.12, 5.74], [1.42, 8.93, 5.84], [7.81, 10.49, 1.96], [3.03, 4.25, 7.0], [8.46, 2.13, 1.0], [3.16, 10.67, 1.61], [5.01, 8.09, 8.69], [1.88, 3.95, 9.76], [8.53, 10.14, 6.53], [1.71, 8.63, 2.75], [10.97, 9.65, 9.65], [3.2, 1.49, 10.76], [5.91, 3.17, 10.66], [9.06, 4.84, 1.84], [11.16, 6.51, 3.24], [6.86, 6.78, 2.5], [5.32, 10.54, 3.94], [0.9, 6.03, 6.11], [4.35, 5.78, 10.5], [6.11, 3.78, 7.62]]}}, "density": {"method": "The volume that VASP's r²SCAN+rVV10 gave after the learned potential's quench.", "known_error": "It was 4% from the measured density (root mean square) in 45 oxide glasses and dense films.", "g_per_cm3": 2.57}, "thermal_conductivity": {"method": "Calculated by the harmonic theory of Allen and Feldman, in r²SCAN+rVV10 without spin, by our plane-wave PAW DFT code. That relaxed the cell's atoms again at its volume, to 0.003 eV/Å, and found its force constants by perturbation theory, at 500 eV and Γ. They were interpolated to 4×4×4 wavevectors, with the long-ranged forces of the Born charges. A mode's diffusivity sums its couplings to the others by the heat flux, and we gave that sum's delta function a Gaussian's standard deviation of 1.5 meV, which is four spacings of the lower half of the modes. The modes have Bose–Einstein statistics, and the structure is frozen at every temperature. Anharmonicity, the long free paths of sound waves, any electrons' heat and a film's interfaces are left out.", "known_error": "It usually reads low, and it failed its check on films. For about 55 bulk oxide glasses at room temperature, it gave a median 0.8 of the measured value, and 0.65 to 1.1 for eight in ten. About a quarter of those were measured as diffusivities, which we multiplied by our own heat capacities. For 19 oxide and nitride films the median was 0.8 too, but that range was 0.5 to 1.6, and it predicted the changes between one laboratory's films no better than assuming none. In–Zn and In–Ga–Zn oxides read 0.45 to 0.75, and no oxide of Hf or Zr could be checked. Other temperatures are nearly unchecked, and the cold values can be much lower still, as Si₃N₄'s was at 100 K.", "cautions": ["Some of these results are doubtful; see the notes after them."], "at_300_k_w_per_m_k": 0.864, "along_x_y_and_z_at_300_k_w_per_m_k": [0.824, 0.908, 0.86], "by_temperature_w_per_m_k": {"100 K": 0.46, "150 K": 0.626, "200 K": 0.735, "250 K": 0.81, "300 K": 0.864, "400 K": 0.936, "500 K": 0.979, "600 K": 1.01}, "notes_on_the_results": {"cautions": ["In this cell, some interpolated modes away from Γ are imaginary, and are left out."]}}, "dielectric_response": {"method": "Perturbation theory in r²SCAN+rVV10 by our DFT code, on a shifted 2×2×2 mesh, with the ions' part from the harmonic modes at Γ. One soft mode can dominate that part in a cell.", "known_error": "These weren't themselves checked against measurements. In 356 oxide cells both constants were a median 2% above those of a method in VASP, whose static constant erred by about 25% against measured oxides. That one was 1.6 to 1.8 times too high for five of nine films with much La or Zr, and only 0.4 to 0.6 of the four highest measured constants, those of Nb₂O₅, SrTa₂O₆, LaLuO₃ and a bismuth borate.", "electronic_dielectric_constant": 2.31, "static_dielectric_constant": 5.21, "mean_born_charges_e": {"Ge": 3.19, "Mg": 1.95, "O": -1.64, "Si": 3.21}}, "run_times": ["r²SCAN+rVV10 relaxation, perturbation theory with a field and Allen–Feldman sums in our DFT code (98 atoms): 373 s on 16 vCPUs (AMD EPYC)."]}